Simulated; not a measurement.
{"formula": "Rb2Hg2UBr6", "space_group": "C2/m", "property": "refractive index and optical absorption", "method": {"name": "r²SCAN+rVV10 by independent particles, moved to HSE06's gap, without excitons, local fields, phonons or spin–orbit coupling", "program": "dft", "known_error": "We have no test on magnets, and in our tests on 54 other crystals with direct gaps over 1.2 eV, it missed the refractive index measured below the gap by 3% on average."}, "notes": ["Spin–orbit coupling, which is left out, splits a partly filled f shell, and may change the gap and this spectrum markedly.", "The onsets share the error of HSE06's gap. We have no test on such magnets, and in our tests on four magnetic dioxides of actinides HSE06 missed the measured gap by 0.3 eV on average.", "The remaining notes are on the crystal's structure and ground state.", "A partly filled 5f shell has several states in r²SCAN, and a calculation can end in one that is up to 0.1 eV per atom above the lowest, with another gap and another ranking of the magnetic orders.", "The ground state's moments on uranium are the spins alone, without the orbital moments that spin–orbit coupling brings. The real moments on uranium, and their order, may be quite different, or they may vanish.", "r²SCAN puts the filled 5f levels of uranium too high and the empty ones too low, so the real gap may be much wider than r²SCAN's, as it was by 1.5 to 2 eV in our tests of three dioxides.", "With spin–orbit coupling a gap in r²SCAN+rVV10 is usually too narrow, so it needn't be nearer the real one than the gap without.", "r²SCAN+rVV10 can choose the wrong magnetic order, or give one to a crystal that really has none."], "caution": "The crystal's structure or ground state is in some doubt; see the notes after the results.", "values": {"refractive_index_at_long_wavelengths": 1.87, "electronic_permittivity": 3.5, "refractive_index_at_589_nm": 1.94, "refractive_index_at_589_nm_by_polarisation": {"at 10° from a": 1.9, "at 39° from c": 1.93, "along b": 1.99}, "birefringence_at_long_wavelengths": 0.058, "birefringence_at_589_nm": 0.084, "abbe_number": null, "onset_of_direct_absorption_at_1_per_μm_eV": 2.93, "onset_above_band_gap_eV": 0.62, "onset_of_direct_absorption_at_10_per_μm_eV": 3.24, "direct_absorption_at_589_nm_per_μm": 0, "efficiency_of_an_ideal_solar_cell_0.5_μm_thick_by_direct_absorption_percent": 4.9}, "structure": {"cell": {"a": 7.904, "b": 15.684, "c": 7.746, "beta": 119.18}, "sites": [["Rb", "4g", 0, 0.3222, 0], ["Hg", "4h", 0, 0.189, 0.5], ["U", "2a", 0, 0, 0], ["Br", "4i", 0.2005, 0, 0.7864], ["Br", "8j", 0.2486, 0.127, 0.2416]], "relaxed_in": "r²SCAN+rVV10", "starting_structure": "a calculated one from the Alexandria database"}, "ground_state": {"method": "r²SCAN+rVV10", "program": "dft", "energy_above_hull_meV_per_atom": 123, "magnetic_order": "antiferromagnetic", "kind_of_order_is_decided_in_this_method": false}, "notes_on_the_results": {"notes": ["Every transition is moved up by 1.34 eV, which makes the least direct gap 2.42 eV, as in HSE06. The band gap in HSE06 is 2.31 eV, and without phonons nothing is absorbed between the two.", "The transition across r²SCAN+rVV10's least direct gap is forbidden or nearly so: its Kane energy 2|p|²/m is under 0.01 eV. The first transition at that point whose mean Kane energy is 1 eV or more lies 2.83 eV higher.", "Direct absorption that is under 1 per μm, but can still matter in a thick piece, begins at the least direct gap of 2.42 eV.", "The polarisations' onsets lie close together: their spread, from where one reaches 1 per μm to where all do, is 0.03 eV.", "Up to 9 eV, the mean ε₂, smoothed by 0.1 eV, has peaks of 0.98 at 3.2 eV, 3.9 at 6.4 eV and 4.6 at 7.3 eV.", "The mean index rises by 0.0694 from 656 to 486 nm, for an Abbe number of 13.6, which doesn't count, since the crystal absorbs at or near those wavelengths.", "Sunlight (AM1.5G) offers 8.7 mA/cm² above the band gap of 2.31 eV, of which a film 500 nm thick on a mirror, with no reflection at its front, absorbs 2.7 by direct transitions. With only the radiative loss of a perfect absorber with that gap, a film's efficiency would be 4.9%. That is as uncertain as the absorption near the edge.", "The shift exceeds the gap that it corrects, so the strength of the absorption near the edge is uncertain. Where that absorption is strong, the index is uncertain too, even at long wavelengths. In a magnet one shift for all transitions is crude, and those within an ion's own shell, which colour many such crystals, are missing. With uranium, spin–orbit coupling could lower the edge by anything from almost nothing to about 1.2 eV, and no value from this spectrum is corrected for that. If p, d or f levels of Hg and uranium form a band edge, spin–orbit coupling mixes them, which can brighten a weak or forbidden transition, though not one that parity forbids. r²SCAN+rVV10 misplaces the f levels of uranium, so the transitions from or to them are unreliable.", "The remaining notes are on the crystal's structure and ground state.", "The crystal's relaxation moved far from the starting structure.", "The crystal's strongest bonds, judged by their lengths, formed layers before its relaxation, and now form a three-dimensional network.", "The magnetic order is undecided, since the lowest states are too close to rank with confidence. The spins lie 7.7 Å or more apart and hardly couple, so they would be paramagnetic at all but the lowest temperatures."]}, "run_times": {"this_property": ["HSE06 single point with band energies, 2 runs (22 atoms, 10 k-points, bands at 7 k-points, spin-polarised): 17 to 22 min each on 32 vCPUs (Intel Xeon).", "PBEsol+U single point, 2 runs (22 atoms, 4 k-points, spin-polarised): 40 s to 5.6 min each on 4 vCPUs (Intel Xeon).", "PBEsol+U search for the lowest filling of the orbitals (22 atoms, 4 k-points, spin-polarised, light settings): 10 min on 4 vCPUs (Intel Xeon).", "r²SCAN+rVV10 single point with independent-particle optics, 2 runs (22 atoms, 48 k-points, spin-polarised): 2.4 min (1 k-point for the optics, 62 empty bands) and 65 min (165 empty bands, k·p interpolation between the k-points) on 16 vCPUs (Intel Xeon).", "Together these used 39 vCPU-hours."]}}